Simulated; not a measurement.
{"formula": "C10H6Br2O", "space_group": "P2_12_12_1", "property": "relaxed structure and formation energy", "method": {"name": "r²SCAN+rVV10", "program": "dft", "known_error": "On molecular and organic crystals with hydrogen in our tests, none with a Hubbard U, it put 14 formation energies 0.1 eV per atom below their measured enthalpies, and made volumes 5% too small, on average. Its competing phases and elements may have used any of our builds. Put on one zero, their energies agreed within 0.13 meV per atom in nine of ten, but about one magnetic run in fifty ended in another state."}, "notes": ["The hull is built from a list of measured and predicted phases of these elements, in the same method. Most of those were relaxed by a learned potential and then loosely by DFT, which in a few left the potential's cell as it was.", "The formation energy leaves out zero-point energy, which matters with so much hydrogen.", "The cohesive energy is relative to free atoms, and not to free molecules.", "An organic compound can lie far above the hull and still keep, since its bonds change only over high barriers.", "The groups are judged by their atoms' distances, and leave out bonds to metals.", "A label such as C1 counts that element's sites, in the structure's order.", "The formation energy is relative to graphite, H₂ molecules, O₂ molecules and solid Br₂.", "Our list of phases has no other structure of this formula, so none was compared.", "In a crystal of molecules, the gap in r²SCAN+rVV10 was typically 35 to 45% narrower than by G₀W₀ in our tests."], "values": {"formation_energy_eV_per_atom": -0.068, "energy_above_hull_meV_per_atom": 211, "cohesive_energy_eV_per_atom": 5.17, "band_gap_eV": 2.86, "gap_is_direct": true, "least_direct_gap_eV": 2.86, "density_g_per_cm3": 2.23, "volume_Å3_per_atom": 11.85, "magnetic_order": "none", "covalent_groups_of_non_metals_per_formula_unit": {"C10H6Br2O": 1}, "dimensions_of_bonding": 0, "is_polar": false, "nearest_neighbours_Å": {"H–O": 0.98, "C–H": 1.08, "C–O": 1.35, "C–C": 1.37, "C–Br": 1.89}, "neighbours": {"C1 and C3": "3 C at 1.41 to 1.43 Å", "C2, C6, C7, C8 and C10": "1 H at 1.08 Å and 2 C at 1.37 to 1.41 Å (C–C–C 119 to 121°)", "C4 and C5": "2 C at 1.37 to 1.42 Å (122° apart) and 1 Br at 1.89 to 1.90 Å", "C9": "1 O at 1.35 Å and 2 C at 1.38 and 1.42 Å", "H1, H3, H4, H5 and H6": "1 C at 1.08 Å", "H2": "1 O at 0.98 Å, facing 1 O at 1.99 Å (O–H···O 142°)", "O": "1 H at 0.98 Å and 1 C at 1.35 Å", "Br1 and Br2": "1 C at 1.89 to 1.90 Å"}, "lowest_mixture_of_other_formulas": [{"formula": "C", "share_of_atoms": 0.5}, {"formula": "(H3O)Br", "space_group": "R3m", "share_of_atoms": 0.263, "formation_energy_eV_per_atom": -0.827, "structure_is_from": "the Materials Project"}, {"formula": "CH4", "space_group": "I-43m", "share_of_atoms": 0.132, "formation_energy_eV_per_atom": -0.258, "structure_is_from": "the Materials Project"}, {"formula": "HBr", "space_group": "Cmc2_1", "share_of_atoms": 0.105, "formation_energy_eV_per_atom": -0.264, "structure_is_from": "the Materials Project"}], "energy_above_that_mixture_meV_per_atom": 211}, "structure": {"cell": {"a": 3.984, "b": 14.329, "c": 15.769}, "sites": [["C", "4a", 0.035, 0.0496, 0.4551], ["C", "4a", 0.0332, 0.959, 0.5872], ["C", "4a", 0.0602, 0.4675, -0.0011], ["C", "4a", 0.0561, 0.5546, 0.1316], ["C", "4a", 0.1715, 0.5938, 0.6243], ["C", "4a", 0.2023, 0.8896, 0.0821], ["C", "4a", 0.2138, 0.1203, 0.4981], ["C", "4a", 0.21, 0.0289, 0.6265], ["C", "4a", 0.2448, 0.3957, 0.0402], ["C", "4a", 0.2342, 0.4853, 0.1708], ["H", "4a", 0.0369, 0.3965, 0.8784], ["H", "4a", 0.0189, 0.7209, 0.5243], ["H", "4a", 0.064, 0.8348, 0.1141], ["H", "4a", 0.2006, 0.5097, 0.7372], ["H", "4a", 0.2158, 0.9788, 0.1922], ["H", "4a", 0.2132, 0.8176, 0.9635], ["O", "4a", 0.1752, 0.6805, 0.4937], ["Br", "4a", 0.0574, 0.1911, 0.8185], ["Br", "4a", 0.0851, 0.1569, 0.3005]], "relaxed_in": "r²SCAN+rVV10", "before_relaxation": {"source": "a measured one from the Crystallography Open Database", "space_group": "P2_12_12_1", "cell": {"a": 4.122, "b": 14.444, "c": 16.049}, "sites": [["C", "4a", 0.0379, 0.049, 0.4526], ["C", "4a", 0.0428, 0.9592, 0.5816], ["C", "4a", 0.0522, 0.4674, 0.0024], ["C", "4a", 0.0601, 0.5536, 0.1318], ["C", "4a", 0.1882, 0.5934, 0.6244], ["C", "4a", 0.2042, 0.892, 0.0777], ["C", "4a", 0.2132, 0.1172, 0.4976], ["C", "4a", 0.2149, 0.0287, 0.6202], ["C", "4a", 0.227, 0.3966, 0.0449], ["C", "4a", 0.2282, 0.4851, 0.1698], ["H", "4a", 0.0115, 0.4062, 0.8887], ["H", "4a", 0.0772, 0.7139, 0.523], ["H", "4a", 0.0921, 0.8449, 0.1046], ["H", "4a", 0.2129, 0.5095, 0.7255], ["H", "4a", 0.223, 0.9781, 0.1756], ["H", "4a", 0.2263, 0.8289, 0.9699], ["O", "4a", 0.1998, 0.6798, 0.4971], ["Br", "4a", 0.0403, 0.189, 0.8196], ["Br", "4a", 0.0688, 0.1573, 0.3023]]}}, "measured": ["Measured at an unlisted temperature: a = 4.122 Å, b = 14.444 Å and c = 16.049 Å (Raza et al., Acta Crystallographica E, 2011; COD 2231138). The relaxed volume is 5.8% smaller. In the measured cell, the relaxed fractional coordinates put every atom but H within 0.12 Å of its measured place, and every H within 0.27 Å. A measured place of H is often rough, above all where it was found with X-rays, which hardly see H and put it too near the atom that it is bonded to. One C atom's 2 nearest C in the measured crystal lie at a mean of 1.36 Å, and in the relaxed one the same atoms lie at a mean of 1.39 Å. Either the calculation or the measurement may be at fault, since published coordinates are often much less sure than the cell."], "notes_on_the_results": {"notes": ["DFT reaches this structure both by itself and after a learned potential has taken the relaxation's first steps. No distortion of lower symmetry was looked for, except any that an order of spins or orbitals brings, so the crystal may be unstable against one.", "Its volume ends 6% smaller than in the measured structure from which it began. The calculation leaves out thermal and zero-point expansion.", "The strongest bonds, judged by their lengths, form separate C₁₀H₆OBr₂ groups, and the shortest contact between those is H–O at 1.99 Å. Between atoms other than H it is O–O at 2.82 Å.", "No moments survive from a start with parallel spins.", "The band gap is direct, at a point near k = (0, 0.22, 0). Here k is in the reciprocal axes of the conventional cell."]}, "run_times": {"relaxation_and_ground_state": ["The learned potential PET-MAD, first guess at the structure, which DFT may not use (76 atoms): 57 s on 4 vCPUs (AMD EPYC).", "r²SCAN+rVV10 single point, 2 runs (76 atoms, 12 k-points, spin-polarised): 45 to 58 s each on 16 vCPUs (Intel Xeon).", "r²SCAN+rVV10 relaxation, 5 runs (76 atoms): from 15 s (12 k-points, 2 steps) to 85 s (12 k-points, 12 steps) on 16 vCPUs (Intel Xeon), summing to 3.6 min.", "r²SCAN+rVV10 single point with band energies, 3 runs (76 atoms, 12 k-points): from 39 s (bands at 12 k-points) to 3.1 min (bands at 81 k-points) on 16 vCPUs (Intel Xeon), summing to 4.5 min.", "Together these used 2.7 vCPU-hours."]}}